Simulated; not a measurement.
{"formula": "TiMoC2", "space_group": "R-3m", "property": "surface energy and work function", "of": {"face": "(1 0 -1 1)", "terminations": ["half a plane of C, with Mo at 0.65 Å beneath it as cut", "half a plane of C, with Ti at 0.65 Å beneath it as cut"]}, "method": {"name": "r²SCAN on a slab", "program": "dft", "known_error": "In our r²SCAN tests, work functions were 0.2 eV too low on average and up to 0.7 (37 faces of 16 crystals), and five elements' mean surface energies within 21% of measurement; compounds' are untested."}, "notes": ["The surface stress is rough: in our test on one face of a metal, it went from 0.8 to 1.9 N/m with the mesh and the thickness.", "The cut leaves half of one plane on each side, and a face that ends in a whole plane can have very different values.", "The slab's two sides differ, so its energy and stress are their means, and any pair of numbers is in the order of the terminations.", "The slab is bare and stoichiometric. A learned potential (PET-OMat) chose its cut and starting positions, from which r²SCAN relaxed it, with its middle held. A reconstruction may have been missed, and no other thickness was tried."], "values": {"mean_surface_energy_J_per_m2": 2.53, "work_function_eV": [4.97, 4.16], "mean_tensile_surface_stress_averaged_over_directions_N_per_m": 0.7, "outer_atoms_move_out_from_slab_middle_A": [{"C": -0.02}, {"C": -0.09}]}, "structure": {"cell": {"a": 3.052, "c": 15.125}, "sites": [["Ti", "3a", 0, 0, 0], ["Mo", "3b", 0, 0, 0.5], ["C", "6c", 0, 0, 0.2511]], "relaxed_in": "r²SCAN", "starting_structure": "a calculated one from the Materials Project", "slab": {"atoms": 48, "thickness_A": 15.6, "surface_cell": {"a": 5.34, "b": 6.1, "gamma": 73.4}}}, "ground_state": {"method": "r²SCAN", "program": "dft", "energy_above_hull_meV_per_atom": 109, "magnetic_order": "none"}, "notes_on_the_results": {"notes": ["The cut breaks 19.2 Ti–Mo (3.08 Å), 16.0 Mo–C (2.18 Å), 16.0 Ti–C (2.16 Å), 12.8 Mo–Mo (3.05 Å) and 12.8 Ti–Ti (3.05 Å) bonds per nm², for the two new faces together.", "Another cut of this face gives 2.86 J/m², as the mean of its two sides.", "Another cut of this face gives 2.61 J/m².", "The remaining notes are on the crystal's structure and ground state.", "The crystal lies 109 meV per atom above another structure of this formula, one from our own calculations in space group P6_3/mmc."]}, "run_times": {"this_property": ["The learned potential PET-OMat, first guess at the structure, which DFT may not use (4 atoms): 8 s on 4 vCPUs (Intel Xeon).", "The learned potential PET-OMat, screening and relaxations of candidate slabs, 3 runs (at most 112 atoms): from 25 s (1 face) to 75 s (12 faces) on 16 vCPUs (AMD EPYC), summing to 2.5 min.", "r²SCAN relaxation in a fixed cell (28 atoms, 72 k-points, cell with vacuum, 6 steps): 4 s on one H100 GPU.", "r²SCAN single point (28 atoms, 162 k-points, cell with vacuum): 3 s on one H100 GPU.", "r²SCAN single point (4 atoms, 4,860 k-points): 29 s on 4 vCPUs (Intel Xeon 6975P-C).", "r²SCAN relaxation in a fixed cell, 4 runs (cell with vacuum): from 24 s (24 atoms, 84 k-points, 5 steps) to 2.6 min (24 atoms, 84 k-points, 6 steps) on 16 vCPUs, summing to 6.3 min.", "r²SCAN single point, 6 runs: from 16 s (24 atoms, 198 k-points, cell with vacuum) to 2.3 min (48 atoms, 99 k-points, cell with vacuum) on 16 vCPUs, summing to 5.5 min.", "r²SCAN single point (4 atoms, 4,950 k-points): 42 s on 4 vCPUs (Intel Xeon).", "Together these used 3.9 vCPU-hours and 7 s of an H100.", "These runs were for 5 cuts of its faces together."]}}